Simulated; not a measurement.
{"formula": "PbTe", "space_group": "I4/mmm", "property": "band gap", "method": {"name": "HSE06, without phonons or spin–orbit coupling, but for the values that name the coupling", "program": "dft", "known_error": "In our tests on 27 semiconductors to which it gave under 1 eV, HSE06 missed the measured gap by 0.2 eV on average."}, "notes": ["HSE06's band edges were sought on its k-mesh, at points where the ground state's bands lie at or near their edges, and where its own levels pointed to a narrower gap. So a place that symmetry doesn't fix is usually taken from those bands, and is only rough.", "The change that spin–orbit coupling makes to the gap is from HSE06 made self-consistent with it.", "The gap with the coupling is the one to compare with measurement.", "In our tests on 16 gaps under 4 eV, HSE06 with the coupling was 0.2 eV narrower than measured on average, and it can be 1 eV narrower in an ionic crystal.", "Coordinates of k are in the reciprocal axes of the conventional cell."], "caution": "Some of these results are doubtful; see the notes after them.", "structure": {"cell": {"a": 4.616, "c": 13.652}, "sites": [["Pb", "4e", 0, 0, 0.1415], ["Te", "4e", 0, 0, 0.3598]], "relaxed_in": "r²SCAN+rVV10", "starting_structure": "a calculated one from the Alexandria database"}, "values": {"band_gap_eV": 0.43, "gap_type": "indirect", "valence_top_at": "Γ", "conduction_bottom_at": "near k = (0.14, 0, 1)", "least_direct_gap_eV": 1.19, "least_direct_gap_at": "near k = (0.17, 0.16, 1)", "band_gap_with_spin_orbit_eV": 0.15, "least_direct_gap_with_spin_orbit_eV": 0.6}, "measured": ["Measured on PbTe (phase not stated): band gap 0.31 eV (298 K, direct, at L point).", "Measured on PbTe (phase not stated): band gap 0.32 eV (300 K, conduction band minimum at L).", "Measured on PbTe (rock-salt, Fm-3m): band gap 0.3 eV.", "Measured on PbTe (rocksalt, Fm-3m): smallest direct gap 0.32 eV (300 K).", "Measured on PbTe (rocksalt, Fm-3m): smallest direct gap 0.32 eV (300 K, direct)."], "ground_state": {"method": "r²SCAN+rVV10", "program": "dft", "energy_above_hull_meV_per_atom": 105, "band_gap_eV": 0.18, "band_gap_with_spin_orbit_eV": 0.0, "magnetic_order": "none"}, "notes_on_the_results": {"notes": ["In so narrow a gap the coupling may have inverted the bands, which this calculation doesn't check.", "The remaining notes are on the crystal's structure and ground state.", "The crystal lies 105 meV per atom above another structure of this formula, a measured one (COD 9011358) in space group Fm-3m.", "Spin–orbit coupling takes the ground state's density of states at the Fermi level from 0.00 to 0.05 per eV per atom."]}, "run_times": {"this_property": ["HSE06 single point with band energies (4 atoms, 147 k-points, bands at 7 k-points): 15 s on 16 vCPUs (AMD EPYC).", "HSE06+SOC single point with band energies, 5 runs (4 atoms, 147 k-points): from 1.8 min (bands at 11 k-points) to 2.2 min (bands at 2 k-points) on 16 vCPUs (AMD EPYC), summing to 9.7 min.", "Together these used 2.6 vCPU-hours."]}}